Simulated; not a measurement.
{"formula": "Pt12In3Bi", "space_group": "P4/mmm", "property": "Bader charges", "method": {"name": "r²SCAN, with Bader's analysis of the density", "program": "our DFT code", "known_error": "In our tests on over 100 crystals, our DFT code's and VASP's mean charges of an element differed by 0.01 e in the median, and by about 0.3 e at most, in perchlorates, where our DFT code's match a calculation with all the electrons."}, "notes": ["A Bader charge is not an oxidation state: in a salt it's usually smaller, and in an alloy it also counts how the atoms share the space.", "Our own script averages the atoms' charges, and gives any maximum of the density on a bond between two like atoms of a non-metal or metalloid to those atoms.", "Electrons between the atoms, as in an electride, count as an atom's unless the density has a maximum there.", "The values leave out spin–orbit coupling."], "structure": {"cell": {"a": 4.037, "c": 16.201}, "sites": [["Pt", "1a", 0, 0, 0], ["Pt", "1b", 0, 0, 0.5], ["Pt", "2g", 0, 0, 0.2467], ["Pt", "4i", 0, 0.5, 0.1227], ["Pt", "4i", 0, 0.5, 0.3682], ["In", "1c", 0.5, 0.5, 0], ["In", "2h", 0.5, 0.5, 0.2435], ["Bi", "1d", 0.5, 0.5, 0.5]], "relaxed_in": "r²SCAN", "starting_structure": "a calculated one from the Alexandria database"}, "values": {"mean_charges_e": {"Pt": -0.38, "In": 1.14, "Bi": 1.07}, "mean_basin_volumes_Å3": {"Pt": 17.4, "In": 12.8, "Bi": 16.4}}, "ground_state": {"method": "r²SCAN", "program": "our DFT code", "energy_above_hull_meV_per_atom": 15, "magnetic_order": "none"}, "run_times": {"this_property": ["Our DFT code, r²SCAN single point with Bader charges (16 atoms, 864 k-points): 25 s on 16 vCPUs (AMD EPYC)."]}}